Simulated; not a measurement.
{"formula": "NaLi3Pb2O6", "space_group": "C2/m", "property": "relaxed structure and formation energy", "method": {"name": "r²SCAN", "program": "dft", "known_error": "On oxides and halides in our tests, it missed measured formation enthalpies by 0.07 eV per atom and volumes by 1% on average. Its competing phases and elements may have used any of our builds. Put on one zero, their energies agreed within 0.13 meV per atom in nine of ten, but about one magnetic run in fifty ended in another state."}, "notes": ["A learned potential took the relaxation's first steps, and DFT finished it. No distortion of lower symmetry was looked for, except any that an order of spins or orbitals brings, so the crystal may be unstable against one.", "The values with spin–orbit coupling rest on a further run, with no atom moved. All the others leave it out. In our tests on four compounds of Pb, formation energies lay 0.12 eV per atom below measured enthalpies on average without the coupling, and 0.03 below with it.", "The hull is built from a list of measured and predicted phases of these elements, in the same method. Most of those were relaxed by a learned potential and then loosely by DFT, which in a few left the potential's cell as it was.", "Without spin–orbit coupling, which lowers free atoms of Tl, Pb, Bi and Po, the cohesive energy is too high.", "A label such as Li1 counts that element's sites, in the structure's order.", "The formation energy is relative to bcc Na, bcc Li, fcc Pb and O₂ molecules.", "Our list of phases has no other structure of this formula, so none was compared.", "The gap in r²SCAN is typically 20 to 30% too narrow, by our tests."], "structure": {"cell": {"a": 5.511, "b": 9.666, "c": 5.499, "beta": 109.92}, "sites": [["Na", "2a", 0, 0, 0], ["Li", "2d", 0, 0.5, 0.5], ["Li", "4g", 0, 0.3331, 0], ["Pb", "4h", 0, 0.1666, 0.5], ["O", "4i", 0.2485, 0, 0.7229], ["O", "8j", 0.2447, 0.1789, 0.2577]], "relaxed_in": "r²SCAN", "before_relaxation": {"source": "a calculated one from the Open Quantum Materials Database", "space_group": "C2/m", "cell": {"a": 5.498, "b": 9.622, "c": 5.385, "beta": 109.91}, "sites": [["Na", "2a", 0, 0, 0], ["Li", "2d", 0, 0.5, 0.5], ["Li", "4g", 0, 0.3411, 0], ["Pb", "4h", 0, 0.1668, 0.5], ["O", "4i", 0.2558, 0, 0.7295], ["O", "8j", 0.2483, 0.1763, 0.2525]]}}, "values": {"formation_energy_eV_per_atom": -1.545, "energy_above_hull_meV_per_atom": 16, "cohesive_energy_eV_per_atom": 3.92, "band_gap_eV": 2.03, "gap_is_direct": false, "least_direct_gap_eV": 2.13, "density_g_per_cm3": 6.68, "volume_Å3_per_atom": 11.48, "magnetic_order": "none", "formation_energy_with_spin_orbit_eV_per_atom": -1.506, "band_gap_with_spin_orbit_eV": 2.03, "least_direct_gap_with_spin_orbit_eV": 2.13, "dimensions_of_bonding": 3, "is_polar": false, "nearest_neighbours_Å": {"Li–O": 2.14, "Pb–O": 2.17, "Na–O": 2.35}, "neighbours": {"Na": "6 O (4 at 2.35 and 2 at 2.37 Å) [NaO₆ octahedron, angles 85 to 95°]", "Li1": "6 O (2 at 2.14 and 4 at 2.34 Å) [LiO₆ octahedron, angles 85 to 95°]", "Li2": "6 O (2 at 2.18, 2 at 2.31 and 2 at 2.33 Å) [LiO₆ octahedron, angles 86 to 95°]", "Pb": "6 O (2 at 2.17 and 4 at 2.20 Å) [PbO₆ octahedron, angles 86 to 96°]", "O1": "3 Li (1 at 2.14 and 2 at 2.33 Å), 2 Pb at 2.20 Å and 1 Na at 2.37 Å", "O2": "2 Pb at 2.17 and 2.20 Å, 3 Li (1 at 2.18, 1 at 2.31 and 1 at 2.34 Å) and 1 Na at 2.35 Å"}, "shortest_distances_of_other_pairs_Å": {"Na–Li": 3.16, "Li–Pb": 3.16, "Na–Pb": 3.19, "Li–Li": 3.19, "Pb–Pb": 3.19}, "lowest_mixture_of_other_formulas": [{"formula": "Li2PbO3", "space_group": "C2/c", "share_of_atoms": 0.667, "formation_energy_eV_per_atom": -1.583, "structure_is_from": "the Materials Project"}, {"formula": "Na3LiPb2O6", "space_group": "C2/m", "share_of_atoms": 0.333, "formation_energy_eV_per_atom": -1.518, "structure_is_from": "OQMD"}], "energy_above_that_mixture_meV_per_atom": 16}, "notes_on_the_results": {"notes": ["Through its 6 O, Na shares edges with 8 Li and 4 Pb, and corners with 2 Li and 4 Pb. Through its 6 O, Li1 shares edges with 2 Na, 4 Li and 6 Pb, and corners with 2 Na and 4 Li (Li–O–Li 175°). Through its 6 O, Li2 shares edges with 3 Na, 5 Li and 4 Pb, and corners with 2 Li (Li–O–Li 175°) and 4 Pb. Through its 6 O, Pb shares edges with 2 Na, 7 Li and 3 Pb, and corners with 2 Na and 4 Li.", "No moments survive from a start with parallel spins.", "The band gap is indirect, from the zone-boundary point k = (0, 0, 0.5) to Γ. The least direct gap lies at Γ. Here k is in the reciprocal axes of the conventional cell."]}, "run_times": {"relaxation_and_ground_state": ["The learned potential PET-MAD, first guess at the structure, which DFT may not use (12 atoms): 15 s on 4 vCPUs (AMD EPYC).", "r²SCAN single point, 3 runs (12 atoms): from 7 s (40 k-points) to 8 s (288 k-points) on 4 vCPUs, summing to 23 s.", "r²SCAN relaxation (12 atoms, 80 k-points, 6 steps): 8 s on 4 vCPUs (AMD EPYC).", "r²SCAN single point with band energies (12 atoms, 80 k-points, bands at 145 k-points): 8 s on 16 vCPUs (Intel Xeon).", "r²SCAN single point with band energies, 2 runs (12 atoms, 80 k-points): 4 s (bands at 10 k-points) and 5 s (bands at 45 k-points) on 4 vCPUs (AMD EPYC).", "r²SCAN+SOC single point with band energies (12 atoms, 40 k-points, bands at 11 k-points): 5 s on 16 vCPUs (Intel Xeon).", "Together these used 7.1 vCPU-minutes."]}}